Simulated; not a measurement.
{"material": "arsenene on SnSb₂Te₄", "family": "stacked monolayers of unlike semiconductors", "design": {"first": "SnSb2Te4", "second": "arsenene"}, "what": "The band offsets of one monolayer on another. The barrier for an electron is the second sheet's conduction edge less the first's, and for a hole the first's valence edge less the second's. Where a sheet's two faces are of different elements, the one named last faces the other sheet. A polar sheet's free structure may be given either way up. No sheet's stability was tested. Structures are Cartesian, in Å.", "method": "The programs are VASP 6.6.1 (our patched build r9) and our DFT code, both without spin polarisation. Each free sheet is relaxed in r²SCAN+rVV10 in VASP, within its structure type, after a rough relaxation in PBEsol. Its band edges against the vacuum are from HSE06 in VASP, plus a shift by spin–orbit coupling. Its r²SCAN edges, which are given for comparison, are also VASP's, without the coupling. For SnSb₂Te₄, the spin–orbit shift is from r²SCAN in VASP. For arsenene, the spin–orbit shift is from r²SCAN in VASP. A slightly strained common cell gives the spacing, the binding and the dipole that joining makes, which is added to the offsets. The stack is relaxed in r²SCAN+rVV10 in VASP, with no dipole correction, and then in our DFT code, with a dipole correction, to forces of 0.03 eV/Å. Its binding and dipole are from single points in r²SCAN+rVV10 in our DFT code, with a dipole correction and without spin–orbit coupling. The common cell stands for a twisted or incommensurate stack, on which the spacing and binding depend. The sheets' mixing of states and screening of each other are left out, as are excitons, and an alloy is one ordered cell. The check against measurements used only VASP, with spin–orbit shifts from r²SCAN, so the steps in our DFT code are untested against measurement.", "check_against_measurements": {"summary": "No barrier for electrons was scored against a measurement in this family. Five between dichalcogenides of Mo, W or Pt were missed by 0.07 eV on average (Baranowski 2017, Li 2021, Catanzaro 2023, Zhao 2024, Zhang 2025). The one that was found for another sheet, from MoS₂ into BN, is converted from two measurements for holes that disagree (Xing 2020, Huberich 2026), and the calculation is 1.3 eV under their mean. The barrier for holes failed its check, mostly through doubtful measurements that it missed by up to 2.8 eV, as from WSe₂ into SnS₂ (Zribi 2019). It was 0.4 to 0.5 eV too small into BN from three dichalcogenides (Ulstrup 2019, Sushko 2020, Magorrian 2022), and 0.4 too large from MoSe₂ into PbI₂ (Xiao 2020). From WS₂ into GaS it is 0.97 eV, against 0.58 for stoichiometric GaS and 0.92 for a sulphur-poor film (Lu 2021). The least change below is a guess from those misses. No binding energy was checked.", "properties": {"barrier for electrons": {"bar": "unchecked", "least_change_taken_as_resolved": "0.6 eV"}}, "failed": {"barrier for holes": "an error in a change of 1.12 eV, against a bar of 0.35 and 1.07 for predicting no change, mostly through three doubtful measurements among nine"}}, "caution": "Some of these results are doubtful; see the notes after them.", "first": {"name": "SnSb2Te4", "formula": "SnSb2Te4", "structure_type": "seven planes, like GeBi₂Te₄", "edges_against_the_facing_vacuum_eV": {"r2SCAN": {"valence": -5.018, "conduction": -4.162}, "HSE06": {"valence": -5.117, "conduction": -4.16}, "HSE06_with_spin_orbit_shift": {"valence": -5.003, "conduction": -4.419}}, "edges_in_this_cell's_zone": ["0.12 Å⁻¹ from Γ", "Γ"], "gap_eV": 0.585, "least_direct_gap_eV": 0.7, "vacuum_rise_from_far_to_facing_side_eV": 0.0, "before_relaxing": {"symbols": ["Sn", "Te", "Te", "Sb", "Sb", "Te", "Te"], "cell": [[4.36111, 0.0, 0.0], [-2.180555, 3.776832, 0.0], [0.0, 0.0, 25.060336]], "positions": [[0.0, 0.0, 12.530168], [0.0, 2.517888, 10.63714], [2.180555, 1.258944, 14.423196], [2.180555, 1.258944, 8.655442], [-0.0, 2.517888, 16.404894], [0.0, 0.0, 7.0], [0.0, 0.0, 18.060336]]}, "relaxed": {"symbols": ["Sn", "Te", "Te", "Sb", "Sb", "Te", "Te"], "cell": [[4.321106, 0.0, 0.0], [-2.160553, 3.742188, 0.0], [0.0, 0.0, 25.060537]], "positions": [[0.0, 0.0, 12.530268], [-0.0, 2.494792, 10.636823], [2.160553, 1.247396, 14.423714], [2.160553, 1.247396, 8.658553], [-0.0, 2.494792, 16.401983], [0.0, 0.0, 7.0], [0.0, 0.0, 18.060537]]}}, "second": {"name": "arsenene", "formula": "As", "structure_type": "a buckled honeycomb", "edges_against_the_facing_vacuum_eV": {"r2SCAN": {"valence": -5.662, "conduction": -3.724}, "HSE06": {"valence": -5.839, "conduction": -3.596}, "HSE06_with_spin_orbit_shift": {"valence": -5.713, "conduction": -3.596}}, "edges_in_this_cell's_zone": ["Γ", "0.68 Å⁻¹ from Γ"], "gap_eV": 2.117, "least_direct_gap_eV": 2.726, "vacuum_rise_from_far_to_facing_side_eV": 0.0, "before_relaxing": {"symbols": ["As", "As"], "cell": [[3.5224, 0.0, 0.0], [-1.7612, 3.050488, 0.0], [0.0, 0.0, 15.236379]], "positions": [[0.0, 0.0, 7.0], [0.0, 2.033659, 8.236379]]}, "relaxed": {"symbols": ["As", "As"], "cell": [[3.564019, 0.0, 0.0], [-1.78201, 3.086531, 0.0], [0.0, 0.0, 15.377451]], "positions": [[0.0, 0.0, 7.0], [0.0, 2.057687, 8.377451]]}}, "alignment": "type I, with both carriers lowest in SnSb₂Te₄", "barriers_from_first_into_second_eV": {"electron": 0.87, "hole": 0.662}, "stack": {"principal_strains": [[-0.0044, -0.0044], [0.0044, 0.0044]], "spacing_A": 3.5, "rigid_binding_meV_per_A2": 13.85, "rise_of_second_sheet_by_the_dipole_eV": 0.048, "before_relaxing": {"symbols": ["Sn", "Te", "Te", "Sb", "Sb", "Te", "Te", "Sn", "Te", "Te", "Sb", "Sb", "Te", "Te", "Sn", "Te", "Te", "Sb", "Sb", "Te", "Te", "Sn", "Te", "Te", "Sb", "Sb", "Te", "Te", "Sn", "Te", "Te", "Sb", "Sb", "Te", "Te", "Sn", "Te", "Te", "Sb", "Sb", "Te", "Te", "Sn", "Te", "Te", "Sb", "Sb", "Te", "Te", "Sn", "Te", "Te", "Sb", "Sb", "Te", "Te", "Sn", "Te", "Te", "Sb", "Sb", "Te", "Te", "As", "As", "As", "As", "As", "As", "As", "As", "As", "As", "As", "As", "As", "As", "As", "As", "As", "As", "As", "As", "As", "As", "As", "As", "As", "As"], "cell": [[12.906909, 0.0, 0.0], [-6.453454, 11.177713, 0.0], [0.0, 0.0, 29.920988]], "positions": [[0.0, 0.0, 12.530268], [0.0, 2.483936, 10.636823], [2.151151, 1.241968, 14.423714], [2.151151, 1.241968, 8.658553], [0.0, 2.483936, 16.401983], [0.0, 0.0, 7.0], [0.0, 0.0, 18.060537], [-2.151151, 3.725904, 12.530268], [-2.151151, 6.20984, 10.636823], [0.0, 4.967872, 14.423714], [0.0, 4.967872, 8.658553], [-2.151151, 6.20984, 16.401983], [-2.151151, 3.725904, 7.0], [-2.151151, 3.725904, 18.060537], [-4.302303, 7.451808, 12.530268], [-4.302303, 9.935744, 10.636823], [-2.151151, 8.693776, 14.423714], [-2.151151, 8.693776, 8.658553], [-4.302303, 9.935744, 16.401983], [-4.302303, 7.451808, 7.0], [-4.302303, 7.451808, 18.060537], [4.302303, 0.0, 12.530268], [4.302303, 2.483936, 10.636823], [6.453454, 1.241968, 14.423714], [6.453454, 1.241968, 8.658553], [4.302303, 2.483936, 16.401983], [4.302303, 0.0, 7.0], [4.302303, 0.0, 18.060537], [2.151152, 3.725904, 12.530268], [2.151152, 6.20984, 10.636823], [4.302303, 4.967872, 14.423714], [4.302303, 4.967872, 8.658553], [2.151152, 6.20984, 16.401983], [2.151152, 3.725904, 7.0], [2.151152, 3.725904, 18.060537], [0.0, 7.451808, 12.530268], [0.0, 9.935744, 10.636823], [2.151152, 8.693776, 14.423714], [2.151152, 8.693776, 8.658553], [0.0, 9.935744, 16.401983], [0.0, 7.451808, 7.0], [0.0, 7.451808, 18.060537], [8.604606, 0.0, 12.530268], [8.604606, 2.483936, 10.636823], [10.755757, 1.241968, 14.423714], [10.755757, 1.241968, 8.658553], [8.604606, 2.483936, 16.401983], [8.604606, 0.0, 7.0], [8.604606, 0.0, 18.060537], [6.453454, 3.725904, 12.530268], [6.453454, 6.20984, 10.636823], [8.604606, 4.967872, 14.423714], [8.604606, 4.967872, 8.658553], [6.453454, 6.20984, 16.401983], [6.453454, 3.725904, 7.0], [6.453454, 3.725904, 18.060537], [4.302303, 7.451808, 12.530268], [4.302303, 9.935744, 10.636823], [6.453454, 8.693776, 14.423714], [6.453454, 8.693776, 8.658553], [4.302303, 9.935744, 16.401983], [4.302303, 7.451808, 7.0], [4.302303, 7.451808, 18.060537], [10.734811, 2.749472, 22.920988], [9.245552, 1.316433, 21.543537], [8.252713, 5.328944, 22.920988], [6.763454, 3.895905, 21.543537], [7.259874, 1.889648, 22.920988], [5.770615, 0.456608, 21.543537], [5.770615, 7.908416, 22.920988], [4.281357, 6.475377, 21.543537], [4.777776, 4.46912, 22.920988], [3.288517, 3.036081, 21.543537], [3.784937, 1.029824, 22.920988], [-4.157776, 10.774497, 21.543537], [3.288517, 10.487889, 22.920988], [1.799259, 9.054849, 21.543537], [2.295678, 7.048592, 22.920988], [0.80642, 5.615553, 21.543537], [1.302839, 3.609296, 22.920988], [-0.18642, 2.176257, 21.543537], [0.31, 0.17, 22.920988], [5.274196, 9.914673, 21.543537], [-0.18642, 9.628064, 22.920988], [-1.675678, 8.195025, 21.543537], [-1.179259, 6.188768, 22.920988], [10.238392, 4.755729, 21.543537], [-3.661357, 8.76824, 22.920988], [7.756294, 7.335201, 21.543537]]}, "relaxed": {"symbols": ["Sn", "Te", "Te", "Sb", "Sb", "Te", "Te", "Sn", "Te", "Te", "Sb", "Sb", "Te", "Te", "Sn", "Te", "Te", "Sb", "Sb", "Te", "Te", "Sn", "Te", "Te", "Sb", "Sb", "Te", "Te", "Sn", "Te", "Te", "Sb", "Sb", "Te", "Te", "Sn", "Te", "Te", "Sb", "Sb", "Te", "Te", "Sn", "Te", "Te", "Sb", "Sb", "Te", "Te", "Sn", "Te", "Te", "Sb", "Sb", "Te", "Te", "Sn", "Te", "Te", "Sb", "Sb", "Te", "Te", "As", "As", "As", "As", "As", "As", "As", "As", "As", "As", "As", "As", "As", "As", "As", "As", "As", "As", "As", "As", "As", "As", "As", "As", "As", "As"], "cell": [[12.906909, 0.0, 0.0], [-6.453454, 11.177713, 0.0], [0.0, 0.0, 30.14743]], "positions": [[0.019186, 0.001112, 12.579281], [0.019063, 2.485002, 10.691326], [2.171562, 1.237022, 14.460368], [2.170057, 1.239173, 8.690154], [0.011921, 2.483134, 16.462144], [12.924395, 7.9e-05, 7.034397], [0.025066, 0.007238, 18.132181], [10.775995, 3.72194, 12.579102], [-2.132203, 6.211884, 10.69029], [0.026108, 4.971846, 14.470392], [0.021957, 4.969946, 8.691173], [-2.134075, 6.212176, 16.470475], [-2.13256, 3.726412, 7.034576], [10.786455, 3.703349, 18.132946], [-4.280841, 7.449844, 12.579128], [-4.284372, 9.933726, 10.690612], [-2.132238, 8.686919, 14.476452], [-2.13178, 8.69097, 8.692229], [-4.273615, 9.942715, 16.465343], [8.621062, 7.451558, 7.034615], [-4.264612, 7.455732, 18.130662], [4.316715, -0.000647, 12.578836], [4.322771, 2.481904, 10.69272], [6.468538, 1.239885, 14.478924], [6.470344, 1.239591, 8.692294], [4.317435, 2.490755, 16.464972], [4.319983, -0.000222, 7.033082], [-2.147392, 11.174603, 18.137139], [2.168451, 3.726494, 12.579705], [2.16936, 6.209907, 10.689484], [4.323008, 4.968346, 14.479944], [4.320978, 4.968696, 8.691704], [2.159474, 6.213539, 16.472677], [2.17033, 3.724213, 7.034234], [2.150518, 3.729815, 18.131661], [0.019968, 7.450692, 12.57904], [0.018579, 9.934584, 10.687603], [2.166485, 8.697482, 14.47758], [2.167035, 8.695574, 8.692943], [0.021348, 9.934301, 16.475612], [0.018211, 7.451094, 7.031433], [0.023232, 7.452542, 18.144313], [2.167851, 11.178209, 12.579105], [8.623147, 2.485237, 10.692568], [10.770051, 1.246452, 14.462569], [10.772247, 1.243709, 8.690729], [8.621996, 2.472855, 16.465494], [8.623483, 0.001244, 7.033033], [2.165058, 11.168893, 18.135893], [6.469404, 3.725538, 12.579268], [6.470419, 6.209274, 10.693942], [8.624709, 4.969074, 14.481673], [8.623949, 4.96809, 8.691874], [6.47506, 6.210945, 16.46426], [6.472334, 3.725801, 7.036068], [6.462176, 3.719729, 18.126053], [4.322669, 7.456176, 12.578958], [4.317695, 9.935184, 10.690517], [6.46701, 8.692158, 14.470627], [6.469538, 8.693474, 8.691223], [4.326098, 9.926623, 16.465909], [4.320316, 7.450863, 7.034312], [4.324981, 7.475324, 18.134216], [10.732808, 2.75458, 22.980942], [9.183737, 1.365738, 21.6359], [8.238654, 5.356096, 23.204514], [6.72628, 3.922465, 21.868092], [7.243857, 1.844506, 23.106533], [5.765959, 0.510081, 21.620027], [5.688176, 7.945567, 23.081281], [4.271725, 6.41646, 21.740072], [4.698051, 4.447347, 23.187573], [3.309763, 3.054145, 21.672775], [3.738896, 0.988965, 22.966984], [-4.196978, 10.766185, 21.546153], [3.237372, 10.479721, 22.916393], [1.771233, 9.04147, 21.521486], [2.208351, 7.054246, 22.948188], [0.766743, 5.602157, 21.547256], [1.244175, 3.599003, 22.931611], [-0.239109, 2.191918, 21.527715], [0.258335, 0.17876, 22.890836], [5.226911, 9.867898, 21.574413], [-0.219899, 9.611514, 22.886609], [-1.754584, 8.198828, 21.541457], [-1.200977, 6.220254, 22.932538], [-2.784641, 4.781344, 21.690929], [-3.692813, 8.801547, 22.972701], [7.674432, 7.289256, 21.757621]]}}, "notes_on_the_results": {"warnings": ["In this cell arsenene ripples by 0.3 Å from crest to trough, in r²SCAN+rVV10. The spacing is between the faces' mean heights, and the binding is against the sheets held in that shape."]}, "run_times": ["relaxation in r²SCAN+rVV10, in our DFT code (89 atoms): 272 s on 16 vCPUs (Intel Xeon).", "single point in r²SCAN+rVV10, in our DFT code, 3 runs (26 to 89 atoms): 14 to 59 s each on 16 vCPUs (AMD EPYC)."]}